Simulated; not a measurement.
{"formula": "CsTl2AgTe2", "space_group": "Pmc2_1", "property": "orbital make-up of the electronic states", "method": {"name": "r²SCAN+rVV10, with Löwdin's projections of the states", "program": "our DFT code", "known_error": "In our tests on 61 crystals, our DFT code and VASP agreed within 0.05 eV on a centre and 1 point on a share nine times in ten, but another choice of orbitals often changes a share by 10 to 60% of itself, and typically moves a centre by 0.1 eV, or by 0.3 for an early metal's d and 0.7 for a metal's p."}, "notes": ["Our DFT code projects the states on free atoms' orbitals, made orthogonal by Löwdin's method, and our own script averages over energy, so counts and shares are approximate.", "A shell's centre is the mean energy of the middle 80% of its filled states, over all its element's atoms, and its marks are the means around their 10% and 90% points. Its count includes its share of the bonds, so a formally empty shell has one too.", "Energies are from the valence-band top, and states are counted down to −12 eV, or −17 for Cs 5p, Tl 6s, Tl 6p, Te 5s and Te 5p. A shell may have gaps between its marks, so its centre is a mean and needn't be a level. Weight in a distant band can pull a mark far out, and the centre too.", "The shares of the highest filled and the lowest empty state are means over any states that are degenerate with them. Those within 0.3 eV can differ, since a flatter band nearby can outweigh that state.", "The rest of the states lies in shells that aren't named, such as most elements' outer s, or in no orbital, as between the atoms. Most metals' empty p shells aren't projected on, so their neighbours' counts and shares take in part of that weight.", "The empty d shell of Cs isn't projected on, so the other atoms' shares take in part of that weight.", "These states are calculated without spin–orbit coupling, which would split Cs 5p, Te 5p and Tl 6p.", "The remaining notes are on the crystal's structure and ground state.", "r²SCAN+rVV10 puts Cu's and Ag's filled d levels too high, so such a compound's gap is typically 0.6 to 1.1 eV too narrow, and can close.", "With spin–orbit coupling a gap in r²SCAN+rVV10 is usually too narrow, so it needn't be nearer the real one than the gap without."], "values": {"filled_shells": {"Cs 5p": {"electrons_per_atom": 6.0, "centre_eV": -8.59, "lower_mark_eV": -9.1, "upper_mark_eV": -8.3}, "Tl 6s": {"electrons_per_atom": 1.8, "centre_eV": -4.86, "lower_mark_eV": -6.6, "upper_mark_eV": -0.9}, "Tl 6p": {"electrons_per_atom": 1.3, "centre_eV": null, "lower_mark_eV": null, "upper_mark_eV": -0.8}, "Ag 4d": {"electrons_per_atom": 9.9, "centre_eV": -3.88, "lower_mark_eV": -4.5, "upper_mark_eV": -2.8}, "Te 5s": {"electrons_per_atom": 1.8, "centre_eV": -10.26, "lower_mark_eV": -11.2, "upper_mark_eV": -7.3}, "Te 5p": {"electrons_per_atom": 4.7, "centre_eV": -1.45, "lower_mark_eV": -4.5, "upper_mark_eV": -0.3}}, "shares_within_0.3_eV_of_the_valence_band_top_percent": {"Te 5p": 78, "Tl 6s": 7, "Ag 4d": 6, "Tl 6p": 4, "the rest": 4}, "shares_within_0.3_eV_of_the_conduction_band_bottom_percent": {"Tl 6p": 45, "Te 5p": 24, "Te 5s": 11, "Ag 4d": 3, "Tl 6s": 1, "the rest": 16}, "shares_of_the_highest_filled_state_percent": {"Te 5p": 83, "Tl 6s": 11, "Tl 6p": 2, "Ag 4d": 1, "the rest": 2}, "shares_of_the_lowest_empty_state_percent": {"Tl 6p": 45, "Te 5p": 22, "Te 5s": 13, "Ag 4d": 4, "the rest": 15}}, "structure": {"cell": {"a": 4.835, "b": 11.326, "c": 7.91}, "sites": [["Cs", "2a", 0, 0.0055, 0], ["Tl", "2a", 0, 0.3768, 0.3356], ["Tl", "2b", 0.5, 0.4112, 0.9834], ["Ag", "2b", 0.5, 0.2814, 0.58], ["Te", "2a", 0, 0.2907, 0.7541], ["Te", "2b", 0.5, 0.1929, 0.2493]], "relaxed_in": "r²SCAN+rVV10", "starting_structure": "a calculated one from the Alexandria database"}, "ground_state": {"method": "r²SCAN+rVV10", "program": "our DFT code", "energy_above_hull_meV_per_atom": 44, "magnetic_order": "none"}, "notes_on_the_results": {"notes": ["Part of Tl 6p lies far down, among the s bands, which pull its lower mark down to −9.8 eV, and can pull its centre too, which comes out at −3.20 eV, so neither is given as a value.", "The highest energy at which Cs 5p holds most of the states is −8.14 eV, and the next band begins 1.65 eV above that."]}, "run_times": {"this_property": ["Our DFT code, r²SCAN+rVV10 single point with density of states (12 atoms, 60 k-points, 420-point k-mesh for the density of states): 82 s on 16 vCPUs (Intel Xeon)."]}}